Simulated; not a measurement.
{"formula": "TiV2Au", "space_group": "Ama2", "property": "Mössbauer parameters", "of": {"nucleus": "197Au"}, "method": {"name": "r²SCAN", "program": "dft", "known_error": "Those of linear gold(I) were 11 to 38% too small, and those of square-planar gold(III) up to 1.9 mm/s off, most of all where the measured one is near zero. These runs use the DFT code's usual PAW data, as the ground state did."}, "notes": ["The hyperfine field rests on the calculated magnetic order, leaves out its orbital and dipolar parts, which can be as large, and isn't given as a value. It has hardly been tested at this nucleus, and may be several times off.", "Spin–orbit coupling is left out, which can move the gradients at and beside Au. In our tests it moved some heavy elements' by next to nothing, and Bi's in Bi₂Se₃ by over half.", "The gradients are those of the magnetic state, whose order, uneven filling of the orbitals or slight distortion can give a site a gradient or an asymmetry that the structure's symmetry forbids.", "Where the asymmetry is near 1, the signs and Vzz's axis say little.", "The line was fitted to shifts from −1.47 to +2.45 mm/s, so one outside that range may be further off.", "The remaining notes are on the crystal's structure and ground state.", "r²SCAN can give a metal moments that are too large, or that the real one lacks, and can choose the wrong order."], "caution": "The crystal's structure or ground state is in some doubt; see the notes after the results.", "structure": {"cell": {"a": 4.937, "b": 7.052, "c": 6.985}, "sites": [["Ti", "4b", 0.25, 0.1297, 0], ["V", "4a", 0, 0, 0.3873], ["V", "4b", 0.25, 0.3827, 0.2502], ["Au", "4b", 0.25, 0.256, 0.6278]], "relaxed_in": "r²SCAN", "starting_structure": "a calculated one from the Open Quantum Materials Database"}, "values": {"sites": {"Au": {"isomer_shift_mm_per_s": null, "quadrupole_splitting_mm_per_s": 0.15, "Vzz_1e21_V_per_m2": 1.2, "asymmetry": 0.99, "contact_hyperfine_field_T": null}}}, "ground_state": {"method": "r²SCAN", "program": "dft", "energy_above_hull_meV_per_atom": null, "magnetic_order": "antiferromagnetic", "kind_of_order_is_decided_in_this_method": false}, "notes_on_the_results": {"notes": ["The parameters are for atoms at rest. Velocities are for the γ ray of 77.3 keV. The splitting has the sign of eQVzz, for the ground level's tabulated quadrupole moment Q of +547 mb (Stone, IAEA, INDC(NDS)-0833, 2021).", "At Au the isomer shift comes out as +6.03 mm/s.", "At Au the asymmetry is so near 1 that the quadrupole splitting and Vzz have no sign.", "At Au the calculation gives a contact hyperfine field of size 0.4 T.", "By Löwdin's projections in the DFT code, Au's d orbitals hold 9.45 electrons, and dxy + dx²−y² − (dxz + dyz)/2 − dz² is 0.00, with z along the axis of Vzz. These counts move charge from anions to cations, so they compare only between sites with like neighbours, and to about 0.03 electron. A positive imbalance makes Vzz more positive, but uneven p orbitals, which aren't counted, often outweigh it.", "The isomer shift is against a source in Pt, from the density at the nucleus by a straight line that is fitted to the measured shifts of 12 sites. It misses those by nearly a fifth of their range, so the shift isn't given as a value.", "The remaining notes are on the crystal's structure and ground state.", "The magnetic order is undecided, since the lowest states are too close to rank with confidence.", "We don't give the energy above the hull, which is in doubt."]}, "run_times": {"this_property": ["r²SCAN single point with electric field gradients (8 atoms, 3,168 k-points, spin-polarised): 6.0 min on 60 vCPUs (Intel Xeon).", "r²SCAN single point with electric field gradients on a coarser k-mesh as a check (8 atoms, 1,458 k-points, spin-polarised): 6.4 min on 16 vCPUs (Intel Xeon).", "r²SCAN single point (8 atoms, 700 k-points, spin-polarised): 3.6 min on 16 vCPUs (AMD EPYC).", "Together these used 8.7 vCPU-hours."]}}